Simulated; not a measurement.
{"formula": "BaNpVO6", "space_group": "P312", "property": "effective masses", "method": {"name": "r²SCAN without spin–orbit coupling or phonons, as the bare bands' conductivity masses, averaged over each edge's carriers at 300 K", "program": "The DFT code and BoltzTraP2 26.3.1", "known_error": "We have no test on magnets or on bands as narrow as its electrons', whose masses depend strongly on the functional, and whose real carriers often hop as small polarons."}, "notes": ["A carrier's mass is the harmonic mean over directions.", "The distance to the next band is the least at one k-point, among the states within 0.1 eV of the edge.", "A density-of-states mass is that of one band with both spins which would hold as many carriers.", "The moments are held in their order, which a real crystal may have lost at 300 K. Another order, even of nearly the same energy, can halve or double a heavy mass.", "In reality an actinide's 5f bands are much changed by spin–orbit coupling and by correlation, which are left out, so the figures for any edge that is made of them are only a rough guide.", "Coordinates of k are in the reciprocal axes of the conventional cell.", "The remaining notes are on the crystal's structure and ground state.", "A partly filled 5f shell has several states in r²SCAN, and a calculation can end in one that is up to 0.1 eV per atom above the lowest, with another gap and another ranking of the magnetic orders.", "The ground state's moments on neptunium are the spins alone, without the orbital moments that spin–orbit coupling brings. The real moments on neptunium, and their order, may be quite different, or they may vanish.", "r²SCAN puts the filled 5f levels of neptunium too high and the empty ones too low, so the real gap may be much wider than r²SCAN's, as it was by 1.5 to 2 eV in our tests of three dioxides.", "r²SCAN can choose the wrong magnetic order, or give one to a crystal that really has none."], "caution": "Some of these results are doubtful; see the notes after them.", "structure": {"cell": {"a": 5.37, "c": 5.704}, "sites": [["Ba", "1a", 0, 0, 0], ["Np", "1d", "1/3", "2/3", 0.5], ["V", "1f", "2/3", "1/3", 0.5], ["O", "6l", 0.3897, 0.0187, 0.3101]], "relaxed_in": "r²SCAN", "starting_structure": "a calculated one from the Alexandria database"}, "values": {"electron_mass_mₑ": 5.4, "electron_masses_by_direction_mₑ": {"in the ab plane": 4.1, "along c": 15}, "electron_density_of_states_mass_mₑ": 4.7, "effective_density_of_conduction_states_at_300_K_per_cm3": 2.6e+20, "conduction_bottom_at": "near k = (0.66, −0.33, 0.22)", "distance_to_the_next_conduction_band_of_its_spin_eV": 0.01, "distance_to_the_conduction_bottom_of_the_other_spin_eV": 0.52, "hole_mass_mₑ": 2.5, "hole_masses_by_direction_mₑ": {"in the ab plane": 1.9, "along c": 6.6}, "hole_density_of_states_mass_mₑ": 1.6, "effective_density_of_valence_states_at_300_K_per_cm3": 4.9e+19, "valence_top_at": "A", "distance_to_the_next_valence_band_of_its_spin_eV": 1.03, "distance_to_the_valence_top_of_the_other_spin_eV": 1.95}, "ground_state": {"method": "r²SCAN", "program": "dft", "energy_above_hull_meV_per_atom": 135, "magnetic_order": "ferromagnetic", "kind_of_order_is_decided_in_this_method": false}, "notes_on_the_results": {"notes": ["The gap of these bands, 0.41 eV, is well under HSE06's, 2.43, so their edges may be other states than the real ones, or have other shapes.", "The real crystal may be a metal, without these band edges.", "The remaining notes are on the crystal's structure and ground state.", "The magnetic order is undecided, since the lowest states are too close to rank with confidence.", "The gap depends on the order: in r²SCAN and on the same k-points, another state, with opposed spins and no net moment, has a gap that is 0.09 eV wider."]}, "run_times": {"this_property": ["r²SCAN single point with band energies, 4 runs (9 atoms, 392 k-points, spin-polarised): from 33 s (bands at 65 k-points) to 62 s (bands at 320 k-points) on 16 vCPUs (Intel Xeon), summing to 3.2 min.", "BoltzTraP2, band interpolation and Boltzmann transport (9 atoms, 3 bands, 228 irreducible k-points): 5 s on 4 vCPUs (AMD EPYC).", "Together these used 51 vCPU-minutes."]}}